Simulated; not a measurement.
{"formula": "Sc4As3Se", "space_group": "Cmmm", "property": "plasma frequency and Fermi velocity", "method": {"name": "r²SCAN", "program": "The DFT code and BoltzTraP2 26.3.1", "known_error": "In our tests on 28 metals, its plasma frequencies missed the measured ones by 13% in the median and were mostly too high, most of all in the magnets Fe and FeSn, at 1.7 and 2.6 times the measured."}, "notes": ["BoltzTraP2 interpolated the bands from 230 irreducible k-points. The sums over the Fermi surface are at 300 K, without spin–orbit coupling. The plasma frequency is Drude's, unscreened. All electrons are taken to have one mean free path λ, which isn't calculated. Correlations that make electrons heavier are left out."], "values": {"plasma_frequency_eV": 3.92, "rms_fermi_velocity_1e5_m_per_s": 7.17, "resistivity_times_mean_free_path_1e-16_ohm_m2": 23.2, "lowest_plasma_frequency_eV": 3.83, "highest_plasma_frequency_eV": 3.98, "resistivity_times_mean_free_path_along_best_axis_1e-16_ohm_m2": 22.6, "resistivity_times_mean_free_path_along_worst_axis_1e-16_ohm_m2": 23.8}, "structure": {"cell": {"a": 7.749, "b": 10.932, "c": 3.865}, "sites": [["Sc", "4g", 0.2578, 0, 0], ["Sc", "4j", 0, 0.2533, 0.5], ["As", "2c", 0.5, 0, 0.5], ["As", "4e", 0.25, 0.25, 0], ["Se", "2d", 0, 0, 0.5]], "relaxed_in": "r²SCAN", "starting_structure": "a calculated one from the Alexandria database"}, "ground_state": {"method": "r²SCAN", "program": "dft", "energy_above_hull_meV_per_atom": 1, "magnetic_order": "none"}, "notes_on_the_results": {"notes": ["The plasma frequency is 3.98 eV along c, 3.94 along b and 3.83 along a, with a root mean square of 3.92.", "The resistivity times λ is 22.6 × 10⁻¹⁶ Ω m² along c, 23.3 along a and 23.8 along b, with a harmonic mean of 23.2."]}, "run_times": {"this_property": ["r²SCAN single point with band energies (8 atoms, 250 k-points, bands at 80 k-points): 23 s on 4 vCPUs (Intel Xeon).", "r²SCAN single point with band energies, 2 runs (8 atoms, 250 k-points): 8 s (bands at 320 k-points) and 10 s (bands at 230 k-points) on 16 vCPUs (AMD EPYC).", "BoltzTraP2, band interpolation and Boltzmann transport, 2 runs (8 atoms, 6 bands): 4 s (80 irreducible k-points) and 6 s (230 irreducible k-points) on 4 vCPUs (Intel Xeon).", "Together these used 7.0 vCPU-minutes."]}}